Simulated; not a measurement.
{"formula": "CmRhIr", "space_group": "Imma", "property": "optical response and colour of a metal", "method": {"name": "r²SCAN", "program": "dft", "known_error": "In our tests on 21 metals, its reflectance near 633 nm missed the measured one by 4 percentage points in the median, but by 19 to 28 in copper, TiN and AuAl₂, and in an earlier test by 38 in VN."}, "notes": ["The spectrum is that of independent particles, without local fields or spin–orbit coupling. The free electrons' damping isn't calculated, but taken as 0.1 eV. The transitions between bands are smeared by 0.1 eV, and their lifetimes, which would smooth peaks and dips, are left out.", "A reflectance is a flat surface's at normal incidence, and the colour is that of its mirror reflection in daylight. They and ε are means over polarisations. The film is free-standing and has that mean ε, and the sunlight is AM1.5G. The sphere is far smaller than the wavelength, and a value for a range is a mean over photon energy.", "These are the figures of the magnetic order that is given, and can change much with that order. The plasma energy and colour can be far off if the moments are false. Correlation, which makes the electrons of a narrow f band heavier, is left out, so the real plasma energies are probably lower. r²SCAN misplaces the f levels of Cm, so the transitions from or to them are unreliable.", "The lowest plasmon is taken as the first energy at which ε₁ rises through zero with an ε₂ under 2, or under 5 if that zero is sharp.", "The remaining notes are on the crystal's structure and ground state.", "Nearly all the compounds of Cm from which the hull is built are copies of like elements' compounds, so a missing competing phase is likelier than usual.", "r²SCAN can choose the wrong magnetic order in a metal."], "structure": {"cell": {"a": 5.345, "b": 5.341, "c": 7.59}, "sites": [["Cm", "4e", 0, 0.25, 0.624], ["Rh", "4a", 0, 0, 0], ["Ir", "4c", 0.25, 0.25, 0.25]], "relaxed_in": "r²SCAN", "starting_structure": "a guess, made by putting other elements into another crystal's structure, with its cell estimated from like compounds, by learned potentials and a fit to DFT's volumes"}, "values": {"unscreened_plasma_energy_of_free_electrons_eV": 3.27, "least_unscreened_plasma_energy_over_polarisations_eV": 3.2, "polarisation_of_plasmon_and_onset": "none, as they are those of the mean ε", "lowest_plasmon_eV": null, "interband_onset_eV": null, "reflectance_percent": {"450 nm": 58, "550 nm": 63, "633 nm": 67, "650 nm": 67}, "permittivity_at_633_nm": {"ε1": -10, "ε2": 31}, "interband_ε2": {"0.5 eV": 80, "0.75 eV": 72, "1 eV": 62, "1.25 eV": 57, "1.5 eV": 45, "2 eV": 29, "3 eV": 16, "5 eV": 9.3}, "plasmonic_quality_−ε1/ε2_at_633_nm": 0.34, "colour_CIELAB": {"L*": 84, "a*": 0, "b*": 5, "C*": 5}, "sunlight_absorbed_by_an_opaque_piece_percent": 35, "daylight_through_a_10_nm_film_percent": 16, "width_of_hyperbolic_range_eV": 0.0, "absorption_of_a_small_sphere_in_water_um2_per_um3": {"400 to 700 nm": 13, "700 to 1350 nm": 2.9}, "mean_interband_ε2_from_800_to_2500_nm": 62}, "ground_state": {"method": "r²SCAN", "program": "dft", "energy_above_hull_meV_per_atom": 0, "magnetic_order": "ferromagnetic"}, "notes_on_the_results": {"notes": ["The DFT code found the electrons' ground state again for the spectrum, with its own PAW datasets, at the structure that an earlier build had relaxed. The spectrum's ε₁ includes, at each photon energy, the part from the empty bands above those that are summed, and from the atoms' cores where their datasets allow that.", "The free electrons' plasma energy is 3.27 eV (3.4 along a, 3.2 along b and 3.2 along c). The mean ε₁ first rises through zero at 0.43 eV, but with an ε₂ of 98 that is too damped to count as a plasmon. The mean ε has no plasmon up to 24 eV.", "The mean ε₂ of the transitions between bands is already over 1 at 0.3 eV, the lowest energy that is looked at, so no onset is given.", "At 633 nm, depending on the polarisation, it reflects 65% along a, 67% along b and 68% along c, a contrast of 3 points.", "The absorption of a small sphere of it in water has no strong, clear peak between 0.5 and 5 eV, but rises to 57 μm² per μm³ by 5 eV. The sphere's plasmon needs ε₁ near −3.5 and a small ε₂.", "From 0.96 eV to 1.30 eV, ε₁ is negative for one polarisation and positive for another. But to count as hyperbolic it has to be larger in size than ε₂ in both, and no such range is 0.05 eV wide. Within that stretch it comes nearest at 1.24 eV, where ε is −4.5 + 53i along a, 6.0 + 61i along b and −2.5 + 59i along c."]}, "run_times": {"this_property": ["r²SCAN single point with independent-particle optics (6 atoms, 10×10×10 k-mesh, 77 empty bands, k·p interpolation between the k-points, spin-polarised): 72 s on 16 vCPUs (Intel Xeon)."]}}